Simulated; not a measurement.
{"formula": "Ba3Zr2S7", "space_group": "Cmmm", "property": "spin–orbit splittings at the band edges", "method": {"name": "r²SCAN with spin–orbit coupling", "program": "dft", "known_error": "In our tests on 11 semiconductors with no atom heavier than tellurium, r²SCAN's split-off energies were typically 5% under the measured ones (in Carrier and Wei, arXiv:cond-mat/0403409), while its gaps are usually too narrow, and its spin splittings have had only one test against measurement (Sakano et al., arXiv:1205.3005)."}, "notes": ["The bands, and so the gap, were made self-consistent with spin–orbit coupling, with no atom moved.", "The crystal has an inversion, which with time reversal keeps every level twofold, so no band's spins are split.", "Coordinates of k are in the reciprocal axes of the conventional cell."], "caution": "The crystal's structure or ground state is in some doubt; see the notes after the results.", "structure": {"cell": {"a": 5.06, "b": 25.276, "c": 4.904}, "sites": [["Ba", "2a", 0, 0, 0], ["Ba", "4i", 0, 0.1823, 0], ["Zr", "4j", 0, 0.3974, 0.5], ["S", "2c", 0.5, 0, 0.5], ["S", "4i", 0, 0.4007, 0], ["S", "4j", 0, 0.0964, 0.5], ["S", "4j", 0, 0.2986, 0.5]], "relaxed_in": "r²SCAN+rVV10", "starting_structure": "a calculated one from the Alexandria database"}, "values": {"r²SCAN_gap_without_the_coupling_eV": 0.69, "r²SCAN_gap_with_the_coupling_eV": 0.69, "valence_top_at": "near k = (0.5, 0.5, 0.13)", "conduction_bottom_at": "zone-boundary point k = (0, 1, 0)", "valence_spin_splitting_meV": 0, "valence_spin_splitting_coefficient_α_eV_Å": 0, "conduction_spin_splitting_meV": 0, "conduction_spin_splitting_coefficient_α_eV_Å": 0}, "measured": ["Measured on Ba3Zr2S7 (P42/mnm): band gap 1.28 eV (single crystal, 295 K, photoluminescence peak)."], "ground_state": {"method": "r²SCAN+rVV10", "program": "dft", "energy_above_hull_meV_per_atom": 78, "magnetic_order": "none"}, "notes_on_the_results": {"notes": ["Without the coupling, neither edge is a threefold level that lies clear of the other bands, so no split-off energy is given.", "The remaining notes are on the crystal's structure and ground state.", "Another structure of this formula, a measured one (COD 2006288) in space group P4_2/mnm, lies 78 meV per atom below the crystal.", "At its size, the gap in r²SCAN+rVV10 is typically 20 to 40% too narrow, by our tests, and can be under half the real one."]}, "run_times": {"this_property": ["r²SCAN single point, 2 runs (12 atoms): 13 s (30 k-points) and 26 s (128 k-points) on 4 vCPUs (Intel Xeon).", "r²SCAN single point with band energies (12 atoms, 80 k-points, bands at 100 k-points): 19 s on 16 vCPUs (Intel Xeon).", "r²SCAN single point with band energies (12 atoms, 80 k-points, bands at 18 k-points): 8 s on 4 vCPUs (AMD EPYC).", "r²SCAN+SOC single point with band energies (12 atoms, 60 k-points, with a search for the band edges over many further k-points): 18 s on 16 vCPUs (Intel Xeon).", "Together these used 13 vCPU-minutes."]}}